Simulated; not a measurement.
{"title": "HF breaking the Si–C back bond of (*C)₃SiF, on 4H-SiC(0001), with one F on each top Si atom", "sort": "cleavage of a back bond", "process": "chemical etching, by neutral molecules or atoms in a vacuum, with no ions, light or solvent", "equation": "(*C)₃SiF + HF(g) → (*C)₂SiF₂ + *CH", "notation": "A star marks an atom that is bound to the rest of the solid, a dot a dangling bond, and (g) one molecule or atom in the gas.", "surface": "4H-SiC(0001), with one F on each top Si atom. It was made from the H-ended face, with F in place of each H.", "molecules": ["HF, hydrogen fluoride"], "series": [{"series": "A molecule breaks one of a surface atom's bonds (the proton's relay: none; the surface: 4H-SiC(0001), with one F on each top Si atom; the site: 1; the bond: to *C (a back bond); the atom's end groups: F; the atom's bonds to the solid: 3)", "what_changes": "the etchant", "here": "HF"}, {"series": "A molecule breaks one of a surface atom's bonds (the etchant: HF; the proton's relay: none; the atom's end groups: F; the atom's bonds to the solid: 3; the kind of bond: one to the solid)", "what_changes": "the surface and its site, and where an atom has unlike bonds the one that breaks", "here": "4H-SiC(0001), with one F on each top Si atom; site 1; (*C)₃SiF; bond to *C (a back bond)"}, {"series": "A molecule breaks one of a surface atom's bonds (the etchant: HF; the proton's relay: none; the surface: 4H-SiC(0001), with one F on each top Si atom; the site: 1; the atom's end groups at first: F; the kind of bond: one to the solid; the earlier steps' gas: F₂)", "what_changes": "the number of earlier steps on that atom", "here": "0, (*C)₃SiF, bond to *C (a back bond)"}], "method": {"slab": "The slab was cut from the bulk crystal, with 4 bilayers and an H-capped back. The lowest bilayer and its H are held. For this record DFT relaxed all but the 36 held atoms of the slab's 120 (Si₄₈C₄₈H₁₂F₁₂), in a periodic cell of 10.65 by 10.65 Å at 120° (0.98 nm²) that is 27.5 Å high. The cell's sides and the held atoms' places were set beforehand, with our DFT code, another plane-wave PAW code.", "dft": "Plane-wave PAW DFT in VASP 6.6.1, with a cutoff of 500 eV, the Γ point alone, Gaussian smearing of 0.01 eV and a dipole correction. Each gas is one molecule in a box, at the same cutoff. The PAW datasets are VASP's C_GW_new, F_GW_new, H_GW and Si, whose projectors are applied in real space on slabs. Structures were converged on r²SCAN+rVV10's own forces, to 0.03 eV/Å unless a doubt says otherwise, by our optimiser, in which a learned potential only chooses the next point. Each energy is then a single point from a fresh start, with its total moment held at a whole number. Where a closed shell on a slab had orbitals that polarise easily, or a narrow gap, a start with opposed moments was tried too, and a triplet if that won, if the gap was narrow or, in r²SCAN+rVV10, if one atom had filled and empty levels close together. A molecule with a small gap was tried at other total moments. Other methods began from r²SCAN+rVV10's moments, and on a slab kept an open shell's total. The lowest state is given, and that search can miss a lower one. The values in HSE06-D3(BJ), rev-vdW-DF2 and RPBE are such single points on r²SCAN+rVV10's structures, and not those methods' own minima or saddles. RPBE has no dispersion term, so can put a state that dispersion binds, as it does a large adsorbed molecule, far too high. Short launches in RPBE start each run, seed its spins, and print the charges of r²SCAN+rVV10's orbitals, which they then hold still. Their energies and forces, of which VASP can warn, aren't used. HSE06's exact exchange is on VASP's coarser grid (PRECFOCK = Fast), which by an estimate puts about 1% of such cases off by 0.02 to 0.05 eV, or over 10% of a small value.", "search": "Paths were searched with the potential PET-MAD (PET-MAD-S 1.6, learned from r²SCAN without spin), with D3(BJ) added. From 3 choices of reacting atoms it relaxed 97 poses with the bonds half made, tried to climb from 3 of them to saddles, and drove the bonds from 10 other starts, and found 13 paths, repeats included. 2 of the lowest paths were then tried in DFT. The record gives one that runs downhill from the gas if there is one, and otherwise the lowest, preferring those without side reactions. Each saddle has a negative curvature in DFT, and was followed down on both sides. A lower path, or another reaction altogether, may exist. Any barrier between the gas and the path's start wasn't searched for in DFT. Beside those counts, a second search from 23 new starts, with another learned potential, offered DFT one further path. The path that is given came from it. The lowest product was also sought by a second search, from new starts.", "clusters": "A value “on a cluster” is the slab's in HSE06-D3(BJ), plus the named method's less HSE06-D3(BJ)'s on C6H22F4Si6, which is cut from each structure around the reacting atoms, with H on its 21 cut bonds. A gas is its own cluster. Those runs are PySCF's, all-electron and scalar-relativistic (X2C), with density fitting and no counterpoise correction. The functionals are in x2c-TZVPPall with added diffuse functions, and the VV10 and rVV10 terms are evaluated on densities that were converged without them. Whatever the cluster leaves out, such as most of a molecule's binding by dispersion, stays the hybrid's. As a test of the cut, the change from r²SCAN+rVV10 to HSE06-D3(BJ) in the barrier differs by 0.03 eV between cluster and slab, or 1% of that value. In six steps of deposition, ωB97M-V's values on a cluster lay a mean 0.07 eV (6%) from its values on the whole slab in our DFT code, mostly binding more, and 0.19 eV (25%) for one adsorption.", "zero_point_terms": "They are harmonic, from the vibrations of 10 atoms at and around the reacting bonds, with all the others held. DFT's are from central differences of 0.03 Å, which soften the turning of an X–H, so that a free H₂'s or HF's reads up to about 200i cm⁻¹. "}, "known_errors": ["Where 17 saddles from the same search were set against experiments, mostly for small molecules on silicon and metals, r²SCAN+rVV10's energy from the gas was off by 0.38 eV on average (70% of their mean size), and too low in 16. Against seven measured activation energies of eliminations from silanes, halodisilanes and germanes in the gas, r²SCAN+rVV10 with zero-point terms was off by 0.18 eV on average (8%), and missed our mark on the changes between like reactions (0.28 eV off, or about 100% of their mean size). On those molecules ωB97M-V (7%) and CCSD(T) (5%) met our marks. The highest step of one atom's removal didn't predict the measured activation energies of eight whole etches of Si and SiO₂, and missed our mark. Three of those, all by halogens or their atoms, had a stage for which no path to a stable product was found, and the other five were off by 0.8 eV on average (about 80%). These checks, and any counts of repeated searches, are from calculations in our DFT code, another code. The quickest 26 of 28 steps that were searched afresh in both codes had the same sort of outcome, though in one a search found only a part of the path. Their r²SCAN+rVV10 barriers and other energies differed by a mean 0.018 eV (under 2%), and by at most 0.05 eV but for two reaction energies (0.13 and 0.28 eV), whose searches probably found different products. The other 2 weren't compared.", "In a random 44 steps with a whole barrier, a harder search from another seed moved that by a mean 0.04 eV (3%), and lowered no highest saddle by over 0.05 eV, but in two it found only a barrier 0.3 or 0.5 eV (5 or 48%) higher. Of eight with a partial or stray path, it lowered one by 1.05 eV (75% of those barriers' mean). Of 11 with no barrier, it gave a saddle in one. ", "Energies are electronic ones, extrapolated to no smearing, with no zero-point, thermal or entropy terms and no spin–orbit coupling. They hold for this slab and coverage, and the slab's size wasn't varied for this case."], "reacting_bonds": {"mechanism_searched": "The reacting Si atom gains F, and the C atom from which it parts gains H.", "site_and_mechanism": "directly", "bonds_to_form": ["Si85–F121", "C73–H122"], "bonds_to_break": ["F121–H122", "Si85–C73"]}, "outcome": "One saddle was found on the path.", "values": [{"quantity": "barrier", "definition": "The energy of the saddle less that of the path's start.", "eV": {"r²SCAN+rVV10": 2.53, "HSE06-D3(BJ)": 2.76, "rev-vdW-DF2": 2.61, "RPBE": 3.23, "ωB97M-V on a cluster": 2.74}, "agreement": "The slab's 3 methods with dispersion span 0.23 eV, or 9% of r²SCAN+rVV10's value.", "zero_point_term_to_add_eV": {"r²SCAN+rVV10": -0.04}}, {"quantity": "saddle's energy from the gas", "definition": "The energy of the saddle less that of the reactants apart. It's negative where the saddle lies below the gas's level.", "eV": {"r²SCAN+rVV10": 2.43, "HSE06-D3(BJ)": 2.67, "rev-vdW-DF2": 2.53, "RPBE": 3.26, "ωB97M-V on a cluster": 2.67}, "agreement": "The slab's 3 methods with dispersion agree on the sign, and span 0.24 eV, or 10% of r²SCAN+rVV10's value. RPBE, without dispersion, has the same sign as r²SCAN+rVV10.", "zero_point_term_to_add_eV": {"r²SCAN+rVV10": -0.02}}, {"quantity": "reverse barrier", "definition": "The energy of the saddle less that of the path's end.", "eV": {"r²SCAN+rVV10": 1.35, "HSE06-D3(BJ)": 1.29, "rev-vdW-DF2": 1.23, "RPBE": 1.26, "ωB97M-V on a cluster": 1.41}, "agreement": "The slab's 3 methods with dispersion span 0.12 eV, or 9% of r²SCAN+rVV10's value.", "zero_point_term_to_add_eV": {"r²SCAN+rVV10": -0.14}}, {"quantity": "adsorption energy", "definition": "The energy of the path's start less that of the reactants apart. It's negative where the gas binds, before it reacts. Only places near the reacting sites were searched.", "eV": {"r²SCAN+rVV10": -0.1, "HSE06-D3(BJ)": -0.08, "rev-vdW-DF2": -0.07, "RPBE": 0.03, "ωB97M-V on a cluster": -0.07}, "agreement": "The slab's 3 methods with dispersion agree on the sign, and span 0.03 eV.", "zero_point_term_to_add_eV": {"r²SCAN+rVV10": 0.02}}, {"quantity": "reaction energy", "definition": "The energy of the path's end less that of the reactants apart. It's negative where the step releases energy. The product is the minimum in which this path ends, and may not be the lowest.", "eV": {"r²SCAN+rVV10": 1.08, "HSE06-D3(BJ)": 1.38, "rev-vdW-DF2": 1.31, "RPBE": 1.99, "ωB97M-V on a cluster": 1.26}, "agreement": "The slab's 3 methods with dispersion agree on the sign, and span 0.30 eV, or 28% of r²SCAN+rVV10's value. RPBE, without dispersion, has the same sign as r²SCAN+rVV10.", "zero_point_term_to_add_eV": {"r²SCAN+rVV10": 0.12}}], "rate_constants": {"about": "log₁₀ of rates in s⁻¹ over one saddle at one site, by harmonic transition-state theory. Each takes its method's energies, and r²SCAN+rVV10's quantum vibrations of the atoms that the zero-point terms cover, with those under 50 cm⁻¹ raised to that. The spread is that of the methods with dispersion. It isn't the whole error, since tunnelling, other paths, anharmonic motion and the other atoms' entropy are left out. None is given where a barrier is too low for the theory, or from a molecule that the method binds by under 3kT. They haven't been checked against measurements, and aren't rates of growth or etching.", "tables": [{"of": "From the gas over the saddle. It's for a free site and an ideal gas at 1 Torr, and holds while adsorbed molecules mostly desorb again. None is given where they would mostly fill the site.", "rates": [{"celsius": 25, "log10_per_second": {"r²SCAN+rVV10": -38.0, "HSE06-D3(BJ)": -42.2, "rev-vdW-DF2": -39.8, "RPBE": -52.0, "ωB97M-V on a cluster": -42.1}, "spread_in_decades": 4.2}, {"celsius": 250, "log10_per_second": {"r²SCAN+rVV10": -20.8, "HSE06-D3(BJ)": -23.1, "rev-vdW-DF2": -21.8, "RPBE": -28.7, "ωB97M-V on a cluster": -23.1}, "spread_in_decades": 2.3}, {"celsius": 600, "log10_per_second": {"r²SCAN+rVV10": -11.5, "HSE06-D3(BJ)": -12.9, "rev-vdW-DF2": -12.1, "RPBE": -16.2, "ωB97M-V on a cluster": -12.9}, "spread_in_decades": 1.4}]}, {"of": "From the path's start over the saddle. The molecule can desorb instead, so this doesn't rank gases by how readily they react.", "rates": [{"celsius": 25, "log10_per_second": {"r²SCAN+rVV10": -31.4, "HSE06-D3(BJ)": null, "rev-vdW-DF2": null, "RPBE": null, "ωB97M-V on a cluster": null}}]}, {"of": "Backwards from the path's end over the saddle.", "rates": [{"celsius": 25, "log10_per_second": {"r²SCAN+rVV10": -7.7, "HSE06-D3(BJ)": -6.8, "rev-vdW-DF2": -5.6, "RPBE": -6.2, "ωB97M-V on a cluster": -8.8}, "spread_in_decades": 3.2}, {"celsius": 250, "log10_per_second": {"r²SCAN+rVV10": 1.2, "HSE06-D3(BJ)": 1.7, "rev-vdW-DF2": 2.4, "RPBE": 2.0, "ωB97M-V on a cluster": 0.6}, "spread_in_decades": 1.8}, {"celsius": 600, "log10_per_second": {"r²SCAN+rVV10": 6.0, "HSE06-D3(BJ)": 6.3, "rev-vdW-DF2": 6.7, "RPBE": 6.5, "ωB97M-V on a cluster": 5.6}, "spread_in_decades": 1.1}]}]}, "notes": ["A separate search over sites and conformers found no product of this equation alone that lies more than 0.05 eV below this path's."], "states": {"about": "All of these are r²SCAN+rVV10's, unless a key names another method. An atom's number is its place in the cell, and a bonded neighbour is any atom within about 1.3 times the sum of the covalent radii, which at a saddle can be a mere contact. Energies count from the surface before the step, with any arriving gas far away. An imaginary wavenumber is from DFT's curvature along a direction that the optimiser's model gave, so its size is roughly a lower limit. Stiff vibrations are the harmonic ones above 1300 cm⁻¹, of the atoms around the reacting bonds alone. A slab's gap and edges are those of the whole thin slab at its k-points, surface states and underside included, so they aren't the material's own. Where a molecule has no bound empty level, its LUMO is a state of its box. The dipole is the whole cell's, and is positive where its positive end is on top. Bader's charges are from VASP's smooth valence density, in basins that critic2 found, and in tests lay up to 0.23 e from those of our DFT code (about 6% of Si's, and 10% of H's). ", "in_order": [{"state": "the surface before the step", "is": "a minimum", "lengths_Å": {"Si85–C73": 1.87}, "bonded_neighbours_Å": {"C73": "Si85 1.87, Si89 1.87, Si88 1.87, Si61 1.89", "Si85": "F109 1.58, C83 1.87, C73 1.87, C82 1.87"}, "bader_charges_e": {"C73": -2.77, "Si85": 2.92}, "gap_eV": {"r²SCAN+rVV10": 2.77, "HSE06-D3(BJ)": 3.38}, "band_edges_from_the_vacuum_eV": {"r²SCAN+rVV10": {"highest_filled": -8.52, "lowest_empty": -5.74}, "HSE06-D3(BJ)": {"highest_filled": -9.1, "lowest_empty": -5.72}}, "dipole_e_Å": -2.34}, {"state": "the arriving gas", "is": "a molecule of HF", "lengths_Å": {"F121–H122": 0.92}, "stiff_vibrations_per_cm": [4055], "bonded_neighbours_Å": {"F121": "H122 0.92", "H122": "F121 0.92"}, "bader_charges_e": {"F121": -0.77, "H122": 0.77}, "homo_lumo_gap_eV": {"r²SCAN+rVV10": 9.72, "HSE06-D3(BJ)": 10.73}}, {"state": "the path's start", "is": "a minimum", "energy_eV": -0.1, "lengths_Å": {"Si85–F121": 4.35, "C73–H122": 4.1, "F121–H122": 0.92, "Si85–C73": 1.88}, "stiff_vibrations_per_cm": [4014], "bonded_neighbours_Å": {"C73": "Si89 1.87, Si88 1.88, Si85 1.88, Si61 1.89", "Si85": "F109 1.58, C82 1.87, C83 1.87, C73 1.88", "F121": "H122 0.92", "H122": "F121 0.92"}, "bader_charges_e": {"C73": -2.77, "Si85": 2.92, "F121": -0.77, "H122": 0.77, "sum over the atoms from the gas": 0.0}, "gap_eV": {"r²SCAN+rVV10": 2.77, "HSE06-D3(BJ)": 3.38}, "dipole_e_Å": -2.61}, {"state": "the saddle", "is": "a saddle", "energy_eV": 2.43, "lengths_Å": {"Si85–F121": 1.77, "C73–H122": 1.39, "F121–H122": 1.13, "Si85–C73": 2.21}, "angles_deg": {"H122–F121–Si85": 80, "C73–Si85–F121": 74, "F121–H122–C73": 147, "Si85–C73–H122": 59}, "imaginary_wavenumber_per_cm": 878, "stiff_vibrations_per_cm": [1698], "bonded_neighbours_Å": {"C73": "H122 1.39, Si88 1.89, Si89 1.89, Si61 1.92, Si85 2.21", "Si85": "F109 1.65, F121 1.77, C83 1.87, C82 1.87, C73 2.21", "F121": "H122 1.13, Si85 1.77", "H122": "F121 1.13, C73 1.39"}, "bader_charges_e": {"C73": -2.62, "Si85": 2.92, "F121": -0.77, "H122": 0.57, "sum over the atoms from the gas": -0.21}, "gap_eV": {"r²SCAN+rVV10": 2.75, "HSE06-D3(BJ)": 3.35}, "dipole_e_Å": -2.28}, {"state": "the path's end", "is": "a minimum", "energy_eV": 1.08, "lengths_Å": {"Si85–F121": 1.58, "C73–H122": 1.08, "F121–H122": 2.13, "Si85–C73": 2.87}, "stiff_vibrations_per_cm": [3203], "bonded_neighbours_Å": {"C73": "H122 1.08, Si61 1.85, Si89 1.85, Si88 1.85", "Si85": "F121 1.58, F109 1.58, C82 1.89, C83 1.89, H122 1.89", "F121": "Si85 1.58", "H122": "C73 1.08, Si85 1.89"}, "bader_charges_e": {"C73": -2.01, "Si85": 3.0, "F121": -0.83, "H122": -0.12, "sum over the atoms from the gas": -0.96}, "gap_eV": {"r²SCAN+rVV10": 2.72, "HSE06-D3(BJ)": 3.33}, "dipole_e_Å": -2.32, "other_bonds_since_the_reactants": "Si85–H122 formed"}]}, "structures": {"about": "Positions in Å of the reacting groups and the atoms that hold them, with the vacuum along +z. The minima and saddles are r²SCAN+rVV10's. The slab is periodic in its plane, so two bonded atoms may be printed a cell apart.", "the path's start": "Si61 -0.89 4.61 12.76; C73 -0.89 4.61 14.65; C82 -3.55 3.07 14.65; C83 -3.55 6.15 14.65; Si85 -2.66 4.61 15.25; Si88 0.00 3.08 15.26; Si89 0.00 6.15 15.24; F109 -2.66 4.62 16.83; F121 -1.05 4.99 19.28; H122 -0.52 5.42 18.65", "the saddle": "Si61 -0.90 4.61 12.81; C73 -0.86 4.61 14.73; C82 -3.58 3.05 14.69; C83 -3.58 6.18 14.69; Si85 -2.94 4.61 15.48; Si88 0.05 3.03 15.22; Si89 0.05 6.20 15.22; F109 -4.10 4.61 16.66; F121 -1.90 4.61 16.92; H122 -1.12 4.61 16.10", "the path's end": "Si61 -0.81 4.61 12.69; C73 -0.67 4.61 14.53; C82 -3.63 3.08 14.79; C83 -3.63 6.14 14.79; Si85 -3.24 4.61 15.82; Si88 0.04 3.05 15.24; Si89 0.04 6.17 15.24; F109 -4.30 4.61 16.99; F121 -1.98 4.61 16.77; H122 -1.74 4.61 14.66"}, "notes_on_the_results": {"doubts": ["It ends on a hexagonally stacked bilayer, which is one of this polytype's two sorts of terrace."]}, "run_times": ["search for the step's paths with the learned potential PET-MAD and D3(BJ) (122 atoms): 2,074 s on 16 vCPUs (AMD EPYC).", "starts for a second search with the learned potential PET-MAD and D3(BJ) (122 atoms): 235 s on 8 vCPUs (AMD EPYC).", "searches for saddles and their ends with a learned potential, and not DFT (122 atoms): 37 s on one shared H100.", "single points on a second search's paths with the learned potential PET-MAD and D3(BJ) (122 atoms): 64 s on 4 vCPUs (AMD EPYC).", "search for the lowest product with the learned potential PET-MAD and D3(BJ) (122 atoms): 322 s on 16 vCPUs (AMD EPYC).", "first guesses at the step's saddles with the learned potential PET-MAD and D3(BJ) (122 atoms): 267 s on 16 vCPUs (AMD EPYC).", "relaxations with a learned potential, and not DFT (122 atoms): 36 s on one shared H100.", "checks of the proposed structures with the learned potential PET-MAD and D3(BJ) (122 atoms): 28 s on 8 vCPUs (AMD EPYC).", "single points of a molecule or a capped cluster in HSE06-D3(BJ), ωB97M-V, r²SCAN+rVV10, in a triple-zeta basis, in PySCF, 4 runs (36 to 38 atoms): 509 to 893 s each on 16 vCPUs (AMD EPYC, Intel Xeon).", "single points of a molecule or a capped cluster in HSE06-D3(BJ), ωB97M-V, r²SCAN+rVV10, in a triple-zeta basis, in PySCF (2 atoms): 10 s on 8 vCPUs (AMD EPYC)."]}